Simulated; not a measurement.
{"formula": "Sr8CrRh3O16", "space_group": "I-42m", "property": "electric field gradients and quadrupole couplings", "method": {"name": "r²SCAN", "program": "dft", "known_error": "In our tests on 74 crystals, none a known magnet or with a U, 83 quadrupole couplings lay typically 10% from the measured ones, but small ones can be far off, and in four salts with nearly degenerate d orbitals Fe's Mössbauer splittings were mostly 1.6 to 3 times too large."}, "notes": ["The gradients are for atoms at rest. Vzz is the tensor's principal value of largest size. A coupling is the size of eQVzz/h, for the isotope's tabulated quadrupole moment Q (Stone, IAEA, INDC(NDS)-0833, 2021). A site's number counts its element's sites in the structure's order.", "The gradients are those of the magnetic state, whose order, uneven filling of the orbitals or slight distortion can give a site a gradient or an asymmetry that the structure's symmetry forbids. Where it makes a site's atoms differ, the largest is given. An NQR line leaves out the hyperfine field of that order, which would split it.", "The remaining notes are on the crystal's structure and ground state.", "Without a U, r²SCAN can turn an insulating oxide or halide with moments into a metal.", "r²SCAN can give a metal moments that are too large, or that the real one lacks, and can choose the wrong order."], "caution": "Some of these results are doubtful; see the notes after them.", "values": {"sites": {"Sr1": {"Vzz_1e21_V_per_m2": -6.09, "asymmetry": 0.98, "isotope": "87Sr", "quadrupole_coupling_size_MHz": 44.9, "highest_NQR_line_MHz": 6.87}, "Sr2": {"Vzz_1e21_V_per_m2": 5.91, "asymmetry": 1.0, "isotope": "87Sr", "quadrupole_coupling_size_MHz": 43.6, "highest_NQR_line_MHz": 6.65}, "Sr3": {"Vzz_1e21_V_per_m2": -1.18, "asymmetry": 0.98, "isotope": "87Sr", "quadrupole_coupling_size_MHz": 8.7, "highest_NQR_line_MHz": 1.33}, "Cr": {"Vzz_1e21_V_per_m2": -1.17, "asymmetry": 0.0, "isotope": "53Cr", "quadrupole_coupling_size_MHz": 4.23, "highest_NQR_line_MHz": 2.12}, "Rh1": {"Vzz_1e21_V_per_m2": -6.42, "asymmetry": 0.0}, "Rh2": {"Vzz_1e21_V_per_m2": 3.72, "asymmetry": 0.0}, "O1": {"Vzz_1e21_V_per_m2": 4.27, "asymmetry": 0.03, "Vzz_axis": "along c (towards a neighbouring Cr)", "isotope": "17O", "quadrupole_coupling_size_MHz": 2.65, "highest_NQR_line_MHz": 0.794}, "O2": {"Vzz_1e21_V_per_m2": 9.22, "asymmetry": 0.01, "Vzz_axis": "along c (towards a neighbouring Rh)", "isotope": "17O", "quadrupole_coupling_size_MHz": 5.71, "highest_NQR_line_MHz": 1.71}, "O3": {"Vzz_1e21_V_per_m2": 9.3, "asymmetry": 0.01, "Vzz_axis": "along c (towards a neighbouring Rh)", "isotope": "17O", "quadrupole_coupling_size_MHz": 5.76, "highest_NQR_line_MHz": 1.73}, "O4": {"Vzz_1e21_V_per_m2": 12.0, "asymmetry": 0.17, "Vzz_axis": "at right angles to c (towards a neighbouring Rh)", "isotope": "17O", "quadrupole_coupling_size_MHz": 7.43, "highest_NQR_line_MHz": 2.22}, "O5": {"Vzz_1e21_V_per_m2": 9.59, "asymmetry": 0.09, "Vzz_axis": "at right angles to c (along its bonds to Cr and Rh)", "isotope": "17O", "quadrupole_coupling_size_MHz": 5.93, "highest_NQR_line_MHz": 1.78}}}, "structure": {"cell": {"a": 5.422, "c": 25.613}, "sites": [["Sr", "4e", 0, 0, 0.1743], ["Sr", "4e", 0, 0, 0.3247], ["Sr", "8h", 0, 0.5, 0.0721], ["Cr", "2a", 0, 0, 0], ["Rh", "2b", 0, 0, 0.5], ["Rh", "4d", 0, 0.5, 0.25], ["O", "4e", 0, 0, 0.0776], ["O", "4e", 0, 0, 0.42], ["O", "8h", 0, 0.5, 0.1693], ["O", "8i", 0.2003, 0.2003, 0.2497], ["O", "8i", 0.2455, 0.2455, 0]], "relaxed_in": "r²SCAN", "starting_structure": "a guess, made by putting other elements into another crystal's structure, and relaxing or resizing it with learned potentials"}, "ground_state": {"method": "r²SCAN", "program": "dft", "energy_above_hull_meV_per_atom": 5, "magnetic_order": "ferrimagnetic", "kind_of_order_is_decided_in_this_method": false}, "notes_on_the_results": {"notes": ["By Löwdin's projections, O3's p orbital along the axis of Vzz holds 1.50 electrons, and the two across it 1.73 each on average; O4's p orbital along the axis of Vzz holds 1.45 electrons, and the two across it 1.72 each on average; O5's p orbital along the axis of Vzz holds 1.49 electrons, and the two across it 1.71 each on average. These counts move charge from anions to cations, so they compare only between sites with like neighbours, and to about 0.03 electron. In our tests such counts followed large changes of a gradient, but not always those of about 10%.", "At Sr1, Sr2, Sr3, Cr, Rh1 and Rh2, a coarser mesh of k-points may change the gradient by up to a quarter, or by 0.04 × 10²¹ V/m² where it is small.", "Where the asymmetry is near 1, Vzz's sign and axis say little.", "The remaining notes are on the crystal's structure and ground state.", "The magnetic order is undecided, since the lowest states are too close to rank with confidence.", "The ground state leaves out spin–orbit coupling, which is strong on Rh, and can change or remove the moments, and with them the order and any gap."]}, "run_times": {"this_property": ["r²SCAN single point with electric field gradients, 2 runs (28 atoms, spin-polarised): 61 s (144 k-points) and 95 s (256 k-points) on 16 vCPUs (AMD EPYC).", "r²SCAN single point (28 atoms, 256 k-points, spin-polarised): 1.8 min on 16 vCPUs (AMD EPYC).", "Together these used 71 vCPU-minutes."]}}